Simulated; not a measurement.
{"formula": "Tm2Ge2O7", "space_group": "P4_12_12", "property": "relaxed structure and formation energy", "method": {"name": "r²SCAN", "program": "our DFT code", "known_error": "On compounds of trivalent lanthanides with 4f in the core in our tests, it missed measured volumes by 1.5% and five formation enthalpies by 0.1 eV per atom on average. Its competing phases and elements may have used any of our builds. Put on one zero, their energies agreed within 0.13 meV per atom in nine of ten, but about one magnetic run in fifty ended in another state."}, "notes": ["A learned potential took the relaxation's first steps, and DFT finished it. No distortion of lower symmetry was looked for, except any that an order of spins or orbitals brings, so the crystal may be unstable against one.", "The hull is built from a list of measured and predicted phases of these elements, in the same method. Most of those were relaxed by a learned potential and then loosely by DFT, which in a few left the potential's cell as it was.", "A label such as O1 counts that element's sites, in the structure's order.", "A real form can lie above another if it is made at high pressure or temperature. DFT can also misrank two forms, as r²SCAN puts rutile above anatase, and hcp Co above bcc.", "Tm is calculated as trivalent, with its 4f electrons held in the core, so their moment and levels are left out. Its PAW file is pslibrary's, regenerated with an added f projector that was set by agreement with VASP.", "Holding 4f in the core leaves false steps in formation energy from one lanthanide to the next. In our tests against measurement, and relative to La₂O₃, the sesquioxides in plain r²SCAN are bound too weakly by 0.4 eV for each Pr, 0.25 for Nd and 0.1 for Sm, and too strongly by up to 0.1 for Tb to Er and 0.2 for Tm. Gd's and Lu's, with 4f in the valence, are 0.15 and 0.2 too weak on that scale. The steps are smaller in alloys. The energy above the hull mostly cancels these steps. A frozen 4f shell overstates the lanthanides' contraction. In our r²SCAN tests against measured cells, insulators' volumes were typically 2% too large with Pr or Nd and 1 to 2% too small with Dy to Tm, against 0.5% too large with Y, La or Lu. Tm's empty 4f level may really lie below the conduction band, and narrow the gap.", "The gap in r²SCAN is usually too narrow, unless a real 4f level lies inside it."], "structure": {"cell": {"a": 6.727, "c": 12.25}, "sites": [["Tm", "8b", 0.1271, 0.3555, 0.1144], ["Ge", "8b", 0.1009, 0.1502, 0.632], ["O", "4a", 0.8041, 0.8041, 0], ["O", "8b", 0.0356, 0.0783, 0.8714], ["O", "8b", 0.0651, 0.6623, 0.1793], ["O", "8b", 0.1432, 0.321, 0.2938]], "relaxed_in": "r²SCAN", "before_relaxation": {"source": "a calculated one from the Materials Project", "space_group": "P4_12_12", "cell": {"a": 6.73, "c": 12.25}, "sites": [["Tm", "8b", 0.1266, 0.3553, 0.1144], ["Ge", "8b", 0.1007, 0.1504, 0.6322], ["O", "4a", 0.804, 0.804, 0], ["O", "8b", 0.0356, 0.0788, 0.8712], ["O", "8b", 0.0654, 0.6618, 0.1794], ["O", "8b", 0.1434, 0.3213, 0.2937]]}}, "values": {"formation_energy_eV_per_atom": -2.899, "energy_above_hull_meV_per_atom": 19, "band_gap_eV": 4.65, "gap_is_direct": true, "least_direct_gap_eV": 4.65, "density_g_per_cm3": 7.13, "volume_Å3_per_atom": 12.6, "magnetic_order_without_4f_moments": "none", "dimensions_of_bonding": 3, "is_polar": false, "nearest_neighbours_Å": {"Ge–O": 1.74, "Tm–O": 2.18}, "neighbours": {"Tm": "7 O at 2.18 to 2.50 Å [1 more O at 3.36 Å]", "Ge": "4 O (2 at 1.74, 1 at 1.77 and 1 at 1.78 Å) [GeO₄ tetrahedron, angles 95 to 126°]", "O1": "2 Ge at 1.77 Å (135° apart)", "O2": "1 Ge at 1.74 Å and 2 Tm at 2.18 and 2.32 Å", "O3": "1 Ge at 1.78 Å and 3 Tm (1 at 2.25, 1 at 2.34 and 1 at 2.50 Å)", "O4": "1 Ge at 1.74 Å and 2 Tm at 2.21 and 2.23 Å"}, "shortest_distances_of_other_pairs_Å": {"Tm–Ge": 3.19, "Ge–Ge": 3.27, "Tm–Tm": 3.55}, "lowest_mixture_of_other_formulas": [{"formula": "Tm2GeO5", "space_group": "P2_1/c", "share_of_atoms": 0.727, "formation_energy_eV_per_atom": -3.252, "structure_is_from": "the Materials Project"}, {"formula": "GeO2", "space_group": "P4_2/mnm", "share_of_atoms": 0.273, "formation_energy_eV_per_atom": -1.818, "structure_is_from": "the Materials Project"}], "energy_above_that_mixture_meV_per_atom": -38}, "measured": ["Measured at an unlisted temperature: a = 6.764 Å and c = 12.289 Å (Zubkov et al., Journal of Solid State Chemistry, 2010; COD 1563637). The relaxed volume is 1.4% smaller. Only the cell is compared, since that entry's coordinates are uncertain.", "Measured: volume 12.78 Å³/atom (diffraction)."], "notes_on_the_results": {"notes": ["Through its 7 O, Tm shares edges with 5 Tm and 1 Ge, and corners with 5 Ge. Through its 4 O, Ge shares an edge with 1 Tm, and corners with 5 Tm and 1 Ge (Ge–O–Ge 135°).", "The formation energy is relative to hcp Tm (taken without spin, though weak 5d moments would lower that metal by about 25 meV per atom in r²SCAN with 4f frozen), diamond Ge and O₂ molecules.", "The crystal lies 19 meV per atom above another structure of this formula, one built by analogy with a form of Ho₂Ge₂O₇, in space group Fd-3m. That structure has a formation energy of −2.918 eV per atom and 10.7 Å³ per atom, and is listed with 22 atoms in its primitive cell. On its own mesh of k-points, that structure's gap is 4.4 eV in r²SCAN.", "The relaxed crystal is itself among the listed phases, one from the Materials Project, and the Materials Project or the COD lists a sample in its space group.", "No moments survive from a start with parallel spins.", "The band gap is direct, at Γ."]}, "run_times": {"relaxation_and_ground_state": ["The learned potential PET-OMat, first guess at the structure, which DFT may not use (44 atoms): 9 s on 4 vCPUs (Intel Xeon).", "Our DFT code, r²SCAN single point (44 atoms, 16 k-points, spin-polarised): 37 s on 4 vCPUs (AMD EPYC).", "Our DFT code, r²SCAN single point (44 atoms, 64 k-points): 19 s on 16 vCPUs (AMD EPYC).", "Our DFT code, r²SCAN relaxation (44 atoms, 16 k-points, 6 steps): 18 s on 16 vCPUs (AMD EPYC).", "Our DFT code, r²SCAN single point with band energies (44 atoms, 16 k-points, bands at 30 k-points): 24 s on 16 vCPUs (AMD EPYC).", "Our DFT code, r²SCAN single point with band energies (44 atoms, 16 k-points, bands at 3 k-points): 24 s on 4 vCPUs (AMD EPYC).", "Together these used 21 vCPU-minutes."]}}